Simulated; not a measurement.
{"material": "amorphous Sn₇₁Ga₁₅In₁₄ oxide", "nominal_atomic_percent": {"Ga": 5.25, "In": 4.9, "O": 64.97, "Sn": 24.87}, "how_its_cells_were_made": "The learned potential PET-MAD-S 1.6 cooled 6 melts of about 100 atoms (starting temperature 3100 to 3900 K) at 69 to 240 K/ps, with its pressure corrected to DFT's, to 45% of their starting temperature, and then to 300 K in a few ps. VASP, in r²SCAN+rVV10 without spin, then relaxed each glass's atoms and volume at 0 K. Springs kept the hot anions from pairing. So fast a quench leaves more disorder than a real glass has, and the composition may really crystallise or unmix.", "cell": "Number 1 of 6. One cell's values scatter about the glass's.", "atoms_in_the_cell": {"Ga": 5, "In": 5, "O": 65, "Sn": 25}, "structure": {"method": "A learned potential's quench, last relaxed in r²SCAN+rVV10 by our DFT code.", "cubic_cell_side_angstrom": 10.877, "positions_angstrom": {"Ga": [[9.38, 10.57, 2.71], [4.37, 7.08, 7.86], [3.08, 6.88, 4.76], [3.19, 0.7, 0.02], [0.71, 9.27, 5.28]], "In": [[7.11, 2.22, 8.82], [1.94, 8.46, 10.05], [5.55, 6.21, 3.24], [0.03, 6.55, 4.48], [2.58, 8.77, 2.36]], "O": [[3.19, 10.11, 3.89], [8.84, 6.29, 7.33], [10.81, 3.6, 1.46], [8.81, 3.49, 8.44], [5.57, 2.36, 4.98], [1.08, 1.76, 7.2], [5.32, 4.3, 2.15], [10.54, 6.1, 2.41], [0.84, 2.89, 4.35], [5.97, 8.88, 2.6], [2.55, 3.23, 8.89], [2.24, 4.65, 2.69], [5.4, 0.97, 2.34], [4.31, 10.77, 7.76], [10.49, 7.96, 5.99], [9.24, 0.38, 9.22], [7.22, 6.11, 2.1], [0.23, 4.46, 7.06], [1.73, 7.31, 0.9], [3.33, 3.51, 6.4], [5.21, 2.92, 8.08], [3.44, 2.53, 3.48], [1.78, 5.68, 5.28], [3.84, 8.28, 9.24], [7.97, 0.2, 4.01], [4.82, 10.74, 10.73], [6.79, 9.06, 10.63], [8.63, 8.78, 8.51], [2.24, 1.71, 1.28], [1.09, 6.95, 8.51], [8.08, 10.79, 1.23], [10.17, 10.87, 6.83], [0.03, 2.06, 10.13], [6.67, 7.24, 4.78], [2.46, 9.91, 0.65], [0.05, 10.6, 4.21], [7.9, 2.68, 10.83], [3.79, 7.23, 3.12], [9.55, 7.95, 0.08], [5.89, 8.28, 7.78], [9.59, 5.03, 4.69], [3.19, 0.99, 5.71], [10.53, 10.43, 1.08], [2.98, 4.72, 0.28], [6.83, 0.12, 8.82], [8.75, 5.17, 0.43], [7.32, 4.0, 5.9], [1.77, 9.77, 6.64], [9.45, 2.53, 5.3], [0.38, 4.94, 10.11], [7.92, 3.3, 3.02], [0.31, 9.38, 9.12], [6.05, 4.7, 10.23], [2.29, 0.61, 9.24], [7.9, 9.07, 6.06], [8.85, 8.64, 3.04], [5.5, 10.29, 5.14], [4.39, 5.18, 4.75], [5.74, 5.82, 7.21], [10.01, 1.54, 2.74], [1.46, 8.05, 4.06], [7.56, 1.4, 6.74], [3.74, 7.8, 6.21], [3.45, 5.59, 8.49], [4.35, 2.41, 0.01]], "Sn": [[3.67, 9.84, 6.04], [1.21, 5.4, 1.11], [7.03, 4.22, 1.08], [8.24, 10.54, 7.41], [7.05, 9.22, 4.23], [5.32, 4.06, 6.24], [7.17, 7.22, 6.72], [3.6, 3.34, 1.67], [9.64, 3.69, 10.29], [2.54, 3.94, 4.6], [0.19, 1.29, 5.46], [4.42, 0.88, 4.04], [5.37, 9.66, 9.16], [8.9, 7.01, 1.64], [10.29, 7.83, 7.97], [4.28, 4.08, 9.66], [1.52, 4.94, 8.41], [7.51, 2.07, 4.79], [0.32, 0.5, 8.64], [0.31, 1.45, 1.15], [8.81, 9.74, 10.51], [3.16, 1.73, 7.6], [9.92, 3.51, 3.34], [9.19, 4.34, 6.63], [6.15, 10.33, 1.29]]}}, "density": {"method": "The volume that VASP's r²SCAN+rVV10 gave after the learned potential's quench.", "known_error": "It was 4% from the measured density (root mean square) in 45 oxide glasses and dense films.", "g_per_cm3": 6.36}, "thermal_conductivity": {"method": "Calculated by the harmonic theory of Allen and Feldman, in r²SCAN+rVV10 without spin, by our plane-wave PAW DFT code. That relaxed the cell's atoms again at its volume, to 0.003 eV/Å, and found its force constants by perturbation theory, at 500 eV and Γ. They were interpolated to 4×4×4 wavevectors, with the long-ranged forces of the Born charges. A mode's diffusivity sums its couplings to the others by the heat flux, and we gave that sum's delta function a Gaussian's standard deviation of 1.1 meV, which is four spacings of the lower half of the modes. The modes have Bose–Einstein statistics, and the structure is frozen at every temperature. Anharmonicity, the long free paths of sound waves, any electrons' heat and a film's interfaces are left out.", "known_error": "It usually reads low, and it failed its check on films. For about 55 bulk oxide glasses at room temperature, it gave a median 0.8 of the measured value, and 0.65 to 1.1 for eight in ten. About a quarter of those were measured as diffusivities, which we multiplied by our own heat capacities. For 19 oxide and nitride films the median was 0.8 too, but that range was 0.5 to 1.6, and it predicted the changes between one laboratory's films no better than assuming none. In–Zn and In–Ga–Zn oxides read 0.45 to 0.75, and no oxide of Hf or Zr could be checked. Other temperatures are nearly unchecked, and the cold values can be much lower still, as Si₃N₄'s was at 100 K.", "at_300_k_w_per_m_k": 0.782, "along_x_y_and_z_at_300_k_w_per_m_k": [0.788, 0.798, 0.76], "by_temperature_w_per_m_k": {"100 K": 0.42, "150 K": 0.562, "200 K": 0.662, "250 K": 0.732, "300 K": 0.782, "400 K": 0.844, "500 K": 0.878, "600 K": 0.898}}, "dielectric_response": {"method": "Perturbation theory in r²SCAN+rVV10 by our DFT code, on a shifted 2×2×2 mesh, with the ions' part from the harmonic modes at Γ. One soft mode can dominate that part in a cell.", "known_error": "These weren't themselves checked against measurements. In 356 oxide cells both constants were a median 2% above those of a method in VASP, whose static constant erred by about 25% against measured oxides. That one was 1.6 to 1.8 times too high for five of nine films with much La or Zr, and only 0.4 to 0.6 of the four highest measured constants, those of Nb₂O₅, SrTa₂O₆, LaLuO₃ and a bismuth borate.", "electronic_dielectric_constant": 4.19, "static_dielectric_constant": 14.0, "mean_born_charges_e": {"Ga": 3.08, "In": 3.37, "O": -2.07, "Sn": 4.09}}, "notes_on_the_results": {"remarks": ["1 of the 6 melts showed Bragg peaks at first, and ended amorphous only when cooled again, faster."]}, "run_times": ["r²SCAN+rVV10 relaxation, perturbation theory with a field and Allen–Feldman sums in our DFT code (100 atoms): 645 s on 16 vCPUs (AMD EPYC)."]}